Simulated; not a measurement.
{"formula": "Sr2AgSn5", "space_group": "I4mm", "property": "orbital make-up of the electronic states", "method": {"name": "r²SCAN, with Löwdin's projections of the states", "program": "our DFT code", "known_error": "In our tests on 61 crystals, our DFT code and VASP agreed within 0.05 eV on a centre and 1 point on a share nine times in ten, but another choice of orbitals often changes a share by 10 to 60% of itself, and typically moves a centre by 0.1 eV, or by 0.3 for an early metal's d and 0.7 for a metal's p."}, "notes": ["Our DFT code projects the states on free atoms' orbitals, made orthogonal by Löwdin's method, and our own script averages over energy, so counts and shares are approximate.", "A shell's centre is the mean energy of the middle 80% of its filled states, over all its element's atoms, and its marks are the means around their 10% and 90% points. Its count includes its share of the bonds, so a formally empty shell has one too.", "Energies are from the Fermi level, and states are counted down to −12 eV, or −17 for Sn 5s and Sn 5p. A shell may have gaps between its marks, so its centre is a mean and needn't be a level. Weight in a distant band can pull a mark far out, and the centre too.", "Densities of states are of both spins, and are converged to about 5%, except beside narrow peaks and in dips. Those at the Fermi level are averaged over about 0.1 eV, so beside a steep edge they take in its tail.", "The rest of the states lies in shells that aren't named, such as most elements' outer s, or in no orbital, as between the atoms. Most metals' empty p shells aren't projected on, so their neighbours' counts and shares take in part of that weight.", "The empty d shell of Sr is projected on for the shares, and not for the counts.", "The d shell of Sr is wide enough to take in part of the neighbours' states, so its weight at the Fermi level can be too high.", "These states are calculated without spin–orbit coupling, which would split Sn 5p.", "The remaining notes are on the crystal's structure and ground state.", "r²SCAN puts grey tin, the reference for Sn, about 0.1 eV per atom too far below white tin, the metal (against the real difference in Mehl et al., arXiv:2010.07168). So a metal's formation energy can be about 0.1 eV too high for each Sn atom, as our fit to measured intermetallics also finds, with a wide scatter. That changes its energy above the hull only where elemental Sn is a competing phase."], "structure": {"cell": {"a": 6.637, "c": 10.82}, "sites": [["Sr", "4b", 0, 0.5, 0], ["Ag", "2a", 0, 0, 0.1302], ["Sn", "2a", 0, 0, 0.5662], ["Sn", "8c", 0.2368, 0.2368, 0.76]], "relaxed_in": "r²SCAN", "starting_structure": "a calculated one from the Alexandria database"}, "values": {"filled_shells": {"Ag 4d": {"electrons_per_atom": 9.8, "centre_eV": -5.05, "lower_mark_eV": -5.7, "upper_mark_eV": -4.4}, "Sn 5s": {"electrons_per_atom": 1.7, "centre_eV": -6.91, "lower_mark_eV": -9.8, "upper_mark_eV": -2.4}, "Sn 5p": {"electrons_per_atom": 2.9, "centre_eV": -2.52, "lower_mark_eV": -6.8, "upper_mark_eV": -0.6}}, "states_at_the_fermi_level_per_eV_per_atom": 0.49, "mean_states_per_eV_per_atom_in_ranges_from_the_fermi_level": {"−1.5 to 0 eV": 0.46, "−0.3 to 0 eV": 0.41, "0 to 0.3 eV": 0.4, "0 to 1.5 eV": 0.43}, "shares_at_the_fermi_level_percent": {"Sn 5p": 57, "Sr 4d": 25, "Sn 5s": 9, "Ag 4d": 2, "the rest": 8}, "states_at_the_fermi_level_per_eV_per_atom_of_its_element": {"Sr 4d": 0.5, "Ag 4d": 0.065, "Sn 5s": 0.069, "Sn 5p": 0.45}}, "ground_state": {"method": "r²SCAN", "program": "our DFT code", "energy_above_hull_meV_per_atom": 105, "magnetic_order": "none"}, "notes_on_the_results": {"notes": ["Within 1.5 eV of the Fermi level the density of states, per eV and atom and averaged over about 0.1 eV, is highest (0.73) at −1.45 eV. Within 1.5 eV of the Fermi level it is lowest (0.15) at +0.35 eV."]}, "run_times": {"this_property": ["Our DFT code, r²SCAN single point with density of states, 2 runs (8 atoms, 7×7×7 k-mesh, 12×12×12 k-mesh for the density of states): 35 to 59 s each on 16 vCPUs (Intel Xeon).", "Of these, the runs added for the analysis of the shells (methods run: r²SCAN) used 16 vCPU-minutes.", "Of these, the runs added for the analysis of the Fermi level (methods run: r²SCAN) used 9.3 vCPU-minutes.", "A calculation may also rest on runs that weren't added for it."]}}